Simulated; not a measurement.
{"fragment": "Rh(acac)2", "formula": "RhC10H14O4", "abbreviations": {"acac": "acetylacetonate, C5H7O2"}, "face": "Rh(100)", "about": "Part of a network of reactions for the thermal atomic layer deposition of Rh on itself. The slab was cut from the crystal at rev-vdW-DF2's lattice (a = 3.811 Å), and is 7.6 Å thick, with its lowest 60% of atoms held. In rev-vdW-DF2 its surface energy is 14% above that of the lowest face that was tried, (111). In rev-vdW-DF2's tests of this slab with Cl, CO and an adatom, a finer k-mesh than the energies' moved an energy of adsorption by up to 0.01 eV (0.6%), a wider cell (where the site was the same) by 0.007 eV (0.4%), and more held layers by 0.02 eV (1.1%), where the percentages are of those energies' mean size.", "method": "Plane-wave PAW DFT. rev-vdW-DF2 made the structures and vibrations, from starts that learned potentials proposed, and r²SCAN+rVV10, optB88-vdW and RPBE are single points on those structures. optB88-vdW is close kin to rev-vdW-DF2, so their agreement shows little, and RPBE has no dispersion, so it binds large fragments too weakly. A star marks what is adsorbed. Each fragment is alone in its cell on a clean face, where a film that grows is crowded and rough. Energies are electronic, with no zero-point energy unless they say so. The slab is Rh125, with its lowest 75 atoms held, in a cell of 1.82 nm² by 25 Å, with a dipole correction. Its k-mesh is 2×2 shifted for structures and 3×3 shifted for energies, which are extrapolated from a Gaussian smearing of 0.2 eV. Each energy had a search for lower electronic states. rev-vdW-DF2's also tested for a magnet, and the other methods have spin only where it found one. Free molecules and solids were relaxed in rev-vdW-DF2 too, in cells and meshes of their own, and each method has one cutoff for them and the slab. Atoms count as bonded within 1.22 times the sum of their covalent radii plus 0.1 Å, and hollows of different stacking aren't told apart. Wavenumbers are with the slab held still, so by the reduced mass the stretch of a bond to one of its atoms is too low, by up to about half where that atom is much the lighter.", "search": "The learned potential PET-MAD relaxed 112 starts, which were made by docking it at random sites. It then tried 96 changes to the lowest. Another learned potential relaxed 144 more starts. DFT relaxed 4 of the proposed structures.", "known_errors": ["Against 9 binding energies of H, O and small molecules on Ru, Rh and Ir, derived from measurements, the mean absolute error was 0.33 eV (29% of the mean size) in rev-vdW-DF2, 0.49 (43%) in r²SCAN+rVV10, 0.33 (29%) in optB88-vdW and 0.29 (25%) in RPBE. In rev-vdW-DF2, all of them were too strong. RPBE's error is mostly that of NH₃ and two alkanes, which it binds too weakly or not at all. In rev-vdW-DF2, 7 differences between them of over 0.2 eV (0.61 on average) were 25% off, and 100% had the right sign. So rev-vdW-DF2 missed our pass mark (0.2 eV and 25%, with differences under 50% off and 85% right in sign). Trends between faces are barely tested. No measured case had a halogen, a precursor or a large ligand, or was on Mo or a compound.", "In all 26 whole reactions that were checked against tabulated enthalpies (of metal halides, carbonyls and RuO₄), all four methods put the way from the gaseous precursor to the film too far uphill, by a mean 1.6 to 1.9 eV a molecule (47% to 57% of the mean size). Their spread doesn't show this error, and how it's shared among the steps is unknown.", "A random 75 early fragments were searched again, about three times as hard and from another seed. In rev-vdW-DF2 that found a state over 0.1 eV lower (3% of a mean formation energy) in 6 of them, by at most 0.8 eV. The larger ones among them had had about 50 to 65 starts on PET-MAD, where later ones have 112."], "first_starts_that_became_something_else_on_PET-MAD": {"Rh(CH3C(O)CC(CH3)O)(acac)* + H*": 5, "RhH(CH3C(O)CC(CH3)O)(acac)*": 2, "Rh(acac)* + acac*": 1}, "formation_energy_eV": {"reaction": "Rh(solid) + 10 CH4(g) + 4 H2O(g) → Rh(acac)2* + 17 H2(g)", "rev-vdW-DF2": 8.36, "r²SCAN+rVV10": 8.84, "optB88-vdW": 7.99, "RPBE": 13.6, "range": "5.61 eV, 58% of their mean size (0.85 eV without RPBE)", "signs": "agree"}, "in_rev-vdW-DF2": {"bonded": "Rh to 1 Rh; C to 1 Rh (×6); O to 1 Rh (×2)", "bonds_to_the_slab_Å": {"Rh1–Rh(s)": [2.39], "C6–Rh(s)": [2.3], "O7–Rh(s)": [2.23], "C8–Rh(s)": [2.25], "C10–Rh(s)": [2.17], "C20–Rh(s)": [2.3], "O21–Rh(s)": [2.23], "C22–Rh(s)": [2.25], "C24–Rh(s)": [2.18]}, "own_bonds_Å": {"C2–C6": 1.51, "Rh1–O7": 2.06, "C6–O7": 1.35, "C6–C8": 1.43, "C8–C10": 1.48, "C10–C11": 1.52, "Rh1–O15": 1.97, "C10–O15": 1.33, "C16–C20": 1.51, "Rh1–O21": 2.07, "C20–O21": 1.35, "C20–C22": 1.43, "C22–C24": 1.48, "C24–C25": 1.52, "Rh1–O29": 1.97, "C24–O29": 1.33}, "bader_charge_e": -0.61, "bader_charges_e": {"Rh1": 0.96, "C2": 0.03, "C6": 0.53, "O7": -1.01, "C8": -0.11, "C10": 0.59, "C11": 0.01, "O15": -1.01, "C16": 0.03, "C20": 0.53, "O21": -1.01, "C22": -0.11, "C24": 0.59, "C25": 0.01, "O29": -1.01}, "work_function_eV": {"clean": 5.37, "with_it": 4.53}, "d_band_centre_of_the_bonded_atoms_when_clean_eV": -1.69, "largest_move_of_a_slab_atom_Å": 0.15, "wavenumbers_cm-1": "52 56 68 89 151 159 163 163 167 171 188 189 202 208 210 229 237 246 247 258 273 285 312 317 320 373 394 425 431 453 461 533 537 566 609 658 658 781 782 847 850 865 867 955 961 977 979 992 992 999 1000 1106 1107 1167 1167 1251 1263 1279 1286 1332 1334 1343 1345 1388 1388 1394 1395 1407 1408 1410 1411 1420 1421 2855 2856 2908 2910 2931 2931 2969 2970 3006 3006 3007 3008 3016 3017", "poses_and_their_eV_above_it_on_the_structures_mesh": [["Rh to 1 Rh; C to 1 Rh (×6); O to 1 Rh (×2)", 0.0], ["Rh to 2 Rh; C to 1 Rh (×4); O to 1 Rh (×2); C to 2 Rh", 0.06], ["Rh to 2 Rh; C to 1 Rh (×4); C to 2 Rh; O to 1 Rh (×2)", 0.06]], "structure_Å": "Rh1 0.00 0.00 2.30; C2 1.81 -3.80 2.95; H3 2.80 -4.26 2.84; H4 1.62 -3.62 4.03; H5 1.05 -4.50 2.58; C6 1.71 -2.48 2.23; O7 0.45 -2.01 2.16; C8 2.87 -1.64 2.13; H9 3.81 -2.11 2.44; C10 2.93 -0.17 2.21; C11 4.20 0.40 2.80; H12 4.26 1.49 2.61; H13 4.20 0.23 3.89; H14 5.10 -0.08 2.38; O15 1.87 0.59 2.49; C16 -1.82 3.80 2.96; H17 -2.81 4.25 2.84; H18 -1.63 3.62 4.03; H19 -1.05 4.50 2.59; C20 -1.71 2.48 2.23; O21 -0.45 2.01 2.16; C22 -2.87 1.63 2.13; H23 -3.81 2.11 2.44; C24 -2.93 0.16 2.21; C25 -4.20 -0.41 2.80; H26 -4.20 -0.24 3.89; H27 -4.26 -1.49 2.62; H28 -5.10 0.08 2.38; O29 -1.87 -0.59 2.49; Rh(s) 0.00 0.00 -0.10; Rh(s) 2.68 -2.69 0.15; Rh(s) -0.04 -2.70 0.09; Rh(s) 2.77 0.01 0.05; Rh(s) -2.68 2.70 0.15; Rh(s) 0.03 2.70 0.09; Rh(s) -2.77 -0.01 0.05"}, "run_times": ["a search for a fragment's poses with the learned potential PET-MAD (154 atoms): 1,395 s on 16 vCPUs (AMD EPYC).", "relaxations with a learned potential, and not DFT (154 atoms): 30 s on one shared H100.", "rev-vdW-DF2 relaxation of a slab, 5 runs (125 to 154 atoms): 209 to 1,475 s each on 16 vCPUs (AMD EPYC, Intel Xeon).", "a run of the DFT code that needed more memory, 3 runs (125 to 154 atoms): 290 to 1,103 s each on 16 vCPUs (AMD EPYC, Intel Xeon).", "rev-vdW-DF2 single point on a slab, with a search for lower electronic states, 3 runs (125 to 154 atoms): 452 to 1,525 s each on 32 vCPUs (AMD EPYC, Intel Xeon).", "r²SCAN+rVV10 single point on a slab, with a search for lower electronic states, 2 runs (125 to 154 atoms): 561 to 605 s each on 16 vCPUs (AMD EPYC, Intel Xeon).", "optB88-vdW single point on a slab, with a search for lower electronic states, 2 runs (125 to 154 atoms): 151 to 189 s each on 16 vCPUs (AMD EPYC).", "RPBE single point on a slab, with a search for lower electronic states, 2 runs (125 to 154 atoms): 158 to 285 s each on 16 vCPUs (AMD EPYC, Intel Xeon).", "rev-vdW-DF2 single point on a slab, with a search for lower electronic states (125 atoms): 210 s on 16 vCPUs (Intel Xeon).", "rev-vdW-DF2 force constants of an adsorbate by finite differences in the DFT code, 5 runs (154 atoms): 2,179 to 4,257 s each on 16 vCPUs (AMD EPYC, Intel Xeon)."]}